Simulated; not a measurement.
{"molecule": "SiF2(NH2)", "what": "The cross section and rate for the ionisation of amidodifluorosilicon by electrons, with its polarisability, in the gas", "formula": "H2F2NSi", "ligands": {"NH2": "amido"}, "about": "Each species is calculated as one molecule in vacuum, in its lowest form found. Molecules are chosen to fill series, and some have never been made.", "series": ["The ions of MF2(NH2), in the gas", "The ions of Si(NH2)X2, in the gas", "The ions of SiF2X, in the gas", "The ions of SiFₙ(NH2), in the gas", "The ions of SiF₃₋ₙ(NH2)ₙ, in the gas", "The ions of SiF2(NH2)ₙ, in the gas"], "method": {"structure": "The lowest form found of the neutral, a doublet, from starts that the learned potential OrbMol-v2 proposed. It was relaxed in ωB97X-D3(BJ), in PySCF.", "cross_section": "The binary-encounter-Bethe (BEB) model of Kim and Rudd (Phys. Rev. A 50, 3954), a formula with no fitted constant, on the binding and kinetic energies of Hartree–Fock orbitals from PySCF 2.15.1. Those are in def2-TZVP. The level with the largest share (96%) of the orbital that ωB97X-D3(BJ)'s ion lacks is moved to ωB97M-V's vertical ionisation energy, as is any that lies above that, and the others keep Hartree–Fock's energies, which are often too deep. The rates depend strongly on those levels, so they're rougher than the peak. It's the total over all the ions that a collision gives, but leaves out excitation followed by autoionisation. Orbitals of like energies are listed together. Atoms beyond Ne have that basis uncontracted, and SBKJC core potentials, after Huo and Kim (Chem. Phys. Lett. 319, 576). Ionisation from those cores is left out.", "on_G₀W₀'s_levels": "The same sum, on ωB97X-D3(BJ)'s orbitals in that basis, with their binding energies from PySCF's G₀W₀ (density-fitted, by analytic continuation), and with no level moved. Each estimates a band of the photoelectron spectrum, without spin–orbit coupling, though beyond about 20 eV a real band often breaks up into satellites. Levels that DFT puts deeper than 40 eV only keep DFT's energies, and are marked so. A level's make-up is Löwdin's, in the free atoms' orbitals. Each spin has levels of its own, which only roughly stand for the ion's multiplets.", "dipole_and_polarisability": "ωB97M-V without its VV10 term, in PySCF, with all electrons in x2c-TZVPPall and diffuse functions. The polarisability is the electronic part alone, from the dipole in small static fields."}, "checks_against_measurements": ["On 13 measured peak cross sections of main-group molecules (etchants, CO2 and halides of Si, Ga, Ge and Sn), BEB on Hartree–Fock's levels is off by a mean of 1.54 Å² (20.6%), and it misses the limits that were set beforehand (20% in values, 50% in their differences, and 85% of those with the right sign). Its mean signed error is -9.8%, and its largest is 3.71 Å². Its differences between related molecules are 38% off, and 10 of the 11 that are clearly not zero have the right sign. On those 13, BEB on G₀W₀'s levels is off by 22.7%, and misses the limits too. On 7 more (alcohols, oxides of nitrogen and C2H2), which are too few to judge, the two are off by 12.5% and 20.6%, or 16.1% and 19.5% with a rough value for SiMe4.", "The rates, and the cross sections away from the peak, aren't checked.", "On 240 measured photoelectron bands up to 20 eV, of 50 small closed-shell molecules with no metal (matched in order), G₀W₀ is off by a mean of 0.24 eV (1.6%) and at most 1.0 eV, which passes the limit of 3% that was set beforehand. On 58 measured first bands of closed shells, many with heavy atoms, G₀W₀ is off by a mean of 0.15 eV (1.3%) and at most 0.5 eV, which passes the limit of 3% that was set beforehand. Radicals' aren't checked.", "On 16 measured polarisabilities (of hydrides, halides, three metallocenes and OsO4), ωB97M-V is off by a mean of 0.31 Å³ (3.6%), which passes the limit of 6% that was set beforehand, as do its trends. It had no case like this one, so this counts as unchecked."], "vertical_ionisation_energy_eV": {"ωB97M-V": 8.79, "PBE0-D3(BJ)": 8.99, "r²SCAN-D4": 8.93, "B2GP-PLYP-D3(BJ)": 8.9, "CCSD(T)": 8.86}, "Hartree–Fock_orbitals_[binding_eV,kinetic_eV,electrons]": [[10.0, 31.8, 1, "moved to the ionisation energy"], [12.1, 39.0, 1], [13.1, 39.7, 1], [16.5, 55.4, 1], [17.0, 58.0, 1], [17.5, 81.5, 3], [17.9, 78.4, 1], [18.3, 76.6, 1], [18.6, 52.9, 2], [18.9, 70.5, 3], [19.6, 70.5, 2], [21.1, 65.0, 1], [21.7, 62.6, 1], [31.7, 48.9, 2], [43.3, 102.6, 4], [423.5, 601.8, 2], [715.5, 1013.4, 4]], "BEB_cross_section_Å²": {"10 eV": 0.111, "12 eV": 0.294, "15 eV": 0.695, "20 eV": 1.54, "30 eV": 3.61, "50 eV": 5.69, "70 eV": 6.44, "100 eV": 6.64, "200 eV": 5.76, "500 eV": 3.64, "1000 eV": 2.27}, "its_peak": {"eV": 96, "Å²": 6.65}, "BEB_rate_coefficient_for_Maxwellian_electrons_m³_per_s": {"kT = 2 eV": {"value": 1.5e-16, "with_the_methods'_highest_and_lowest_ionisation_energies": [1.4e-16, 1.5e-16]}, "kT = 3 eV": {"value": 1.1e-15, "with_the_methods'_highest_and_lowest_ionisation_energies": [9.8e-16, 1.1e-15]}, "kT = 5 eV": {"value": 6.5e-15, "with_the_methods'_highest_and_lowest_ionisation_energies": [6.3e-15, 6.5e-15]}, "kT = 10 eV": {"value": 3.7e-14, "with_the_methods'_highest_and_lowest_ionisation_energies": [3.6e-14, 3.7e-14]}}, "on_G₀W₀'s_levels": {"G₀W₀_levels_[binding_eV,kinetic_eV,electrons,make-up]": [[9.1, 34.9, 1, "32% Si 3s, 28% Si 3p"], [11.3, 41.2, 1, "84% N 2p"], [12.0, 42.8, 1, "75% N 2p"], [15.4, 70.1, 2, "62% F 2p, 29% N 2p"], [15.5, 85.7, 3, "96% F 2p"], [15.8, 84.2, 1, "97% F 2p"], [16.4, 74.4, 1, "88% F 2p"], [16.7, 72.2, 1, "86% F 2p"], [17.1, 61.5, 2, "58% F 2p, 26% N 2p"], [17.2, 73.6, 2, "75% F 2p"], [18.1, 44.2, 2, "52% N 2p, 22% H 1s"], [19.5, 58.7, 2, "56% F 2p"], [27.8, 49.8, 2, "62% N 2s, 26% H 1s"], [37.3, 102.8, 4, "86% F 2s"], [392.3, 601.3, 2, "100% N 1s", "DFT's"], [673.7, 1012.9, 4, "100% F 1s", "DFT's"]], "BEB_cross_section_Å²": {"10 eV": 0.0678, "12 eV": 0.257, "15 eV": 0.704, "20 eV": 1.92, "30 eV": 4.27, "50 eV": 6.56, "70 eV": 7.35, "100 eV": 7.52, "200 eV": 6.46, "500 eV": 4.05, "1000 eV": 2.53}, "its_peak": {"eV": 92, "Å²": 7.54}, "BEB_rate_coefficient_for_Maxwellian_electrons_m³_per_s": {"kT = 2 eV": 1.4e-16, "kT = 3 eV": 1.1e-15, "kT = 5 eV": 7.4e-15, "kT = 10 eV": 4.3e-14}, "agreement": "Its first level, at 9.13 eV, is 4% above ωB97M-V's vertical ionisation energy. Its peak is 13% above that on Hartree–Fock's levels, and its rate at kT = 3 eV is 4% above theirs."}, "in_ωB97M-V": {"dipole_moment_D": 2.83, "mean_polarisability_Å³": 5.71}, "atoms_in_ωB97X-D3(BJ)_Å": "Si 0.000 0.000 0.000; F 1.084 1.038 0.554; F -1.355 0.785 -0.328; N 0.594 -0.617 -1.477; H -0.029 -1.120 -2.092; H 1.536 -0.974 -1.527", "run_times": ["ωB97X-D3(BJ) relaxations of a neutral species, with its vibrations, and its single points in four functionals and with spin–orbit coupling, and its ions at that structure, its Hartree–Fock orbitals and its dipole in small fields, in PySCF (6 atoms): 188 s on 4 vCPUs (Intel Xeon).", "ωB97X-D3(BJ) single points of a neutral and its cation, with the neutral's Hartree–Fock orbitals and G0W0 levels, in PySCF (6 atoms): 36 s on 4 vCPUs (Intel Xeon)."]}